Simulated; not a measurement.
{"formula": "VW2Cr", "space_group": "P4/mmm", "property": "orbital make-up of the electronic states", "method": {"name": "r²SCAN, with Löwdin's projections of the states", "program": "our DFT code", "known_error": "In our tests on 61 crystals, our DFT code and VASP agreed within 0.05 eV on a centre and 1 point on a share nine times in ten, but another choice of orbitals often changes a share by 10 to 60% of itself, and typically moves a centre by 0.1 eV, or by 0.3 for an early metal's d and 0.7 for a metal's p."}, "notes": ["Our DFT code projects the states on free atoms' orbitals, made orthogonal by Löwdin's method, and our own script averages over energy, so counts and shares are approximate.", "A shell's centre is the mean energy of the middle 80% of its filled states, over all its element's atoms, and its marks are the means around their 10% and 90% points. Its count includes its share of the bonds, so a formally empty shell has one too.", "Energies are from the Fermi level, and states are counted down to −17 eV. A shell may have gaps between its marks, so its centre is a mean and needn't be a level. Weight in a distant band can pull a mark far out, and the centre too.", "Densities of states are of both spins, and are converged to about 5%, except beside narrow peaks and in dips. Those at the Fermi level are averaged over about 0.1 eV, so beside a steep edge they take in its tail.", "The rest of the states lies in shells that aren't named, such as most elements' outer s, or in no orbital, as between the atoms. Most metals' empty p shells aren't projected on, so their neighbours' counts and shares take in part of that weight.", "These states are calculated without spin–orbit coupling, which would split W 5d.", "The remaining notes are on the crystal's structure and ground state.", "r²SCAN puts the magnetic metals Cr, Fe and Co too low in energy beside many of their compounds, so one that has been made can seem unstable, most of all where that element is among its competing phases."], "values": {"filled_shells": {"V 3d": {"electrons_per_atom": 3.9, "centre_eV": -1.87, "lower_mark_eV": -4.1, "upper_mark_eV": -0.6}, "W 5d": {"electrons_per_atom": 4.9, "centre_eV": -2.64, "lower_mark_eV": -4.6, "upper_mark_eV": -0.9}, "Cr 3d": {"electrons_per_atom": 5.2, "centre_eV": -2.11, "lower_mark_eV": -4.2, "upper_mark_eV": -0.8}}, "states_at_the_fermi_level_per_eV_per_atom": 0.45, "mean_states_per_eV_per_atom_in_ranges_from_the_fermi_level": {"−1.5 to 0 eV": 1.16, "−0.3 to 0 eV": 0.46, "0 to 0.3 eV": 0.45, "0 to 1.5 eV": 0.66}, "shares_at_the_fermi_level_percent": {"V 3d": 32, "W 5d": 28, "Cr 3d": 22, "the rest": 18}, "states_at_the_fermi_level_per_eV_per_atom_of_its_element": {"V 3d": 0.57, "W 5d": 0.26, "Cr 3d": 0.4}}, "structure": {"cell": {"a": 3.037, "c": 6.084}, "sites": [["V", "1a", 0, 0, 0], ["W", "2h", 0.5, 0.5, 0.2542], ["Cr", "1b", 0, 0, 0.5]], "relaxed_in": "r²SCAN", "starting_structure": "a calculated one from the Alexandria database"}, "ground_state": {"method": "r²SCAN", "program": "our DFT code", "energy_above_hull_meV_per_atom": 85, "magnetic_order": "none"}, "notes_on_the_results": {"notes": ["Within 1.5 eV of the Fermi level the density of states, per eV and atom and averaged over about 0.1 eV, is highest (1.88) at −1.15 eV. It stays above half of that from −2.73 to −0.58 eV, which reaches beyond those 1.5 eV. Within 1.5 eV of the Fermi level it is lowest (0.43) at +0.70 eV."]}, "run_times": {"this_property": ["Our DFT code, r²SCAN single point with density of states (4 atoms, 864 k-points, 5,324-point k-mesh for the density of states): 31 s on 4 vCPUs (Intel Xeon)."]}}